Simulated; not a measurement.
{"formula": "KMnCr2O8", "space_group": "P-1", "property": "refractive index and optical absorption", "method": {"name": "r²SCAN+U by independent particles, moved to HSE06's gap, without excitons, local fields, phonons or spin–orbit coupling", "program": "dft", "known_error": "We have no test on magnets, and in our tests on 54 other crystals with direct gaps over 1.2 eV, it missed the refractive index measured below the gap by 3% on average."}, "notes": ["In a magnet one shift for all transitions is crude, and those within an ion's own shell, which colour many such crystals, are missing.", "The onsets share the error of HSE06's gap. In our tests on 44 magnetic insulators of 3d metals, HSE06 missed the measured gap, mostly an edge of absorption, by 0.7 eV on average, and was usually too wide.", "The remaining notes are on the crystal's structure and ground state.", "In our tests on oxides, the gap in r²SCAN with a U missed measured ones by 0.5 eV on average, and was about as often too wide as too narrow.", "r²SCAN+U can choose the wrong magnetic order, or give one to a crystal that really has none."], "caution": "Some of these results are doubtful; see the notes after them.", "structure": {"cell": {"a": 4.98, "b": 5.098, "c": 7.724, "alpha": 83.36, "beta": 85.94, "gamma": 66.71}, "sites": [["K", "1a", 0, 0, 0], ["Mn", "1b", 0, 0, 0.5], ["Cr", "2i", 0.3846, 0.3702, 0.2934], ["O", "2i", 0.2486, 0.7928, 0.6883], ["O", "2i", 0.2224, 0.2311, 0.4499], ["O", "2i", 0.2746, 0.713, 0.3138], ["O", "2i", 0.3046, 0.3291, 0.1048]], "relaxed_in": "r²SCAN+U (U = 1.7 eV on Mn and 1 eV on Cr)", "starting_structure": "a calculated one from the Open Quantum Materials Database"}, "values": {"refractive_index_at_long_wavelengths": 2.09, "electronic_permittivity": 4.38, "refractive_index_at_589_nm": 2.22, "refractive_index_at_589_nm_by_polarisation": {"at 34° from c": 2.15, "at 30° from a": 2.19, "nearly perpendicular to the ac plane": 2.32}, "birefringence_at_long_wavelengths": 0.099, "birefringence_at_589_nm": 0.173, "abbe_number": null, "onset_of_direct_absorption_at_1_per_μm_eV": 2.66, "onset_above_band_gap_eV": 0.07, "onset_of_direct_absorption_at_10_per_μm_eV": 2.7, "direct_absorption_at_589_nm_per_μm": 0, "efficiency_of_an_ideal_solar_cell_0.5_μm_thick_by_direct_absorption_percent": 5.3}, "ground_state": {"method": "r²SCAN+U", "program": "dft", "energy_above_hull_meV_per_atom": 13, "magnetic_order": "antiferromagnetic"}, "notes_on_the_results": {"notes": ["Every transition is moved up by 1.22 eV, which makes the least direct gap 2.66 eV, as in HSE06. The band gap in HSE06 is 2.59 eV, and without phonons nothing is absorbed between the two.", "The transition across r²SCAN+U's least direct gap is weak: its Kane energy 2|p|²/m is 0.09 eV, as a mean over polarisations. No transition at that point up to 3.0 eV higher has a mean Kane energy of 1 eV. But absorption is strong just above that gap, so the transition across the least direct gap doesn't describe the edge.", "Some polarisation reaches 1 per μm at 2.66 eV, but from 2.87 to 3.27 eV none does, and only at 3.47 eV do they all. The first polarisation lies nearly perpendicular to the ac plane and the last at 25° from c, 89° apart. In between, the strongest absorption falls back to 0.00 per μm, at 3.02 eV.", "Up to 10 eV, the mean ε₂, smoothed by 0.1 eV, has peaks of 0.88 at 2.7 eV, 5.3 at 4.8 eV, 4.8 at 6.7 eV and 3.4 at 8.5 eV.", "The mean index rises by 0.1760 from 656 to 486 nm, for an Abbe number of 7.0, which doesn't count, since the crystal absorbs at or near those wavelengths.", "Sunlight (AM1.5G) offers 5.2 mA/cm² above the band gap of 2.59 eV, of which a film 500 nm thick on a mirror, with no reflection at its front, absorbs 2.5 by direct transitions. With only the radiative loss of a perfect absorber with that gap, a film's efficiency would be 5.3%.", "A weaker band lies below the main absorption, and the onset at 1 per μm may be either's."]}, "run_times": {"this_property": ["HSE06 single point with band energies (24 atoms, 24 k-points, bands at 5 k-points, spin-polarised): 44 s on 16 vCPUs (AMD EPYC).", "r²SCAN+U single point with independent-particle optics (24 atoms, 126 k-points, 205 bands, k·p interpolation between the k-points, spin-polarised): 1.8 min on 16 vCPUs (AMD EPYC).", "r²SCAN+U single point with independent-particle optics (24 atoms, 126 k-points, 1 k-point for the optics, 62 empty bands, spin-polarised): 2.8 min on 16 vCPUs (Intel Xeon).", "Together these used 85 vCPU-minutes."]}}